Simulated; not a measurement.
{"formula": "LaPdCuAl5", "space_group": "Imm2", "property": "orbital make-up of the electronic states", "method": {"name": "r²SCAN, with Löwdin's projections of the states", "program": "our DFT code", "known_error": "In our tests on 61 crystals, our DFT code and VASP agreed within 0.05 eV on a centre and 1 point on a share nine times in ten, but another choice of orbitals often changes a share by 10 to 60% of itself, and typically moves a centre by 0.1 eV, or by 0.3 for an early metal's d and 0.7 for a metal's p."}, "notes": ["Our DFT code projects the states on free atoms' orbitals, made orthogonal by Löwdin's method, and our own script averages over energy, so counts and shares are approximate.", "A shell's centre is the mean energy of the middle 80% of its filled states, over all its element's atoms, and its marks are the means around their 10% and 90% points. Its count includes its share of the bonds, so a formally empty shell has one too.", "Energies are from the Fermi level, and states are counted down to −12 eV, or −17 for La 5d and Al 3p. A shell may have gaps between its marks, so its centre is a mean and needn't be a level. Weight in a distant band can pull a mark far out, and the centre too.", "Densities of states are of both spins, and are converged to about 5%, except beside narrow peaks and in dips. Those at the Fermi level are averaged over about 0.1 eV, so beside a steep edge they take in its tail.", "The rest of the states lies in shells that aren't named, such as most elements' outer s, or in no orbital, as between the atoms. Most metals' empty p shells aren't projected on, so their neighbours' counts and shares take in part of that weight.", "The d shell of La is wide enough to take in part of the neighbours' states, so its weight in the filled states and at the Fermi level can be too high.", "The f shell of La is empty in the free atom, so its count is mixed in from other states, and its weight in the filled states and at the Fermi level depends much on the projection."], "values": {"filled_shells": {"La 5d": {"electrons_per_atom": 2.2, "centre_eV": -2.43, "lower_mark_eV": -6.1, "upper_mark_eV": -0.4}, "La 4f": {"electrons_per_atom": 0.2, "centre_eV": -1.65, "lower_mark_eV": -4.7, "upper_mark_eV": -0.2}, "Pd 4d": {"electrons_per_atom": 9.3, "centre_eV": -4.5, "lower_mark_eV": -5.7, "upper_mark_eV": -2.8}, "Cu 3d": {"electrons_per_atom": 9.7, "centre_eV": -4.16, "lower_mark_eV": -4.9, "upper_mark_eV": -3.2}, "Al 3p": {"electrons_per_atom": 2.2, "centre_eV": -3.58, "lower_mark_eV": -7.6, "upper_mark_eV": -0.8}}, "states_at_the_fermi_level_per_eV_per_atom": 0.31, "mean_states_per_eV_per_atom_in_ranges_from_the_fermi_level": {"−1.5 to 0 eV": 0.35, "−0.3 to 0 eV": 0.31, "0 to 0.3 eV": 0.32, "0 to 1.5 eV": 0.35}, "shares_at_the_fermi_level_percent": {"Al 3p": 48, "La 5d": 24, "Pd 4d": 5, "La 4f": 4, "Cu 3d": 4, "the rest": 15}, "states_at_the_fermi_level_per_eV_per_atom_of_its_element": {"La 5d": 0.57, "La 4f": 0.1, "Pd 4d": 0.12, "Cu 3d": 0.09, "Al 3p": 0.24}}, "structure": {"cell": {"a": 4.089, "b": 7.204, "c": 9.81}, "sites": [["La", "2a", 0, 0, 0], ["Pd", "2b", 0, 0.5, 0.2335], ["Cu", "2b", 0, 0.5, 0.7486], ["Al", "2b", 0, 0.5, 0.9887], ["Al", "4d", 0, 0.1865, 0.3425], ["Al", "4d", 0, 0.1884, 0.6459]], "relaxed_in": "r²SCAN", "starting_structure": "a calculated one from the Open Quantum Materials Database"}, "ground_state": {"method": "r²SCAN", "program": "our DFT code", "energy_above_hull_meV_per_atom": 0, "magnetic_order": "none"}, "notes_on_the_results": {"notes": ["Within 1.5 eV of the Fermi level the density of states, per eV and atom and averaged over about 0.1 eV, is highest (0.76) at the upper end of that range. Within 1.5 eV of the Fermi level it is lowest (0.22) at +0.65 eV."]}, "run_times": {"this_property": ["Our DFT code, r²SCAN single point with density of states (8 atoms, 10×10×10 k-mesh, 18×18×18 k-mesh for the density of states): 65 s on 16 vCPUs (AMD EPYC)."]}}